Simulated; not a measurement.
{"formula": "BaGe7P12", "space_group": "R-3", "property": "large polarons", "method": {"name": "r²SCAN, by Fröhlich's model and Feynman's solution of it, from the band masses, the Born charges and the vibrations at Γ", "program": "dft", "known_error": "In our tests on six simple semiconductors and halides, the electrons' coupling lay within 20% of the value that follows from measurements in five (listed by Devreese, arXiv:cond-mat/0004497) and was half of it in CuCl (whose measured phonon we took from memory), and holes, edges of d or f bands and compounds of Pb, Bi or Po weren't tested."}, "notes": ["Masses are in electron masses, at the polar phonons' energy from each band edge, and α is the Fröhlich coupling. The model leaves out short-range forces, which can trap a carrier whatever its α.", "Here k is in the reciprocal vectors of the cell that is given.", "The remaining notes are on the crystal's structure and ground state.", "The gap in r²SCAN is typically 20 to 30% too narrow, by our tests."], "caution": "Some of these results are doubtful; see the notes after them.", "structure": {"cell": {"a": 12.728, "c": 9.342}, "sites": [["Ba", "3a", 0, 0, 0], ["Ge", "3b", 0, 0, 0.5], ["Ge", "18f", 0.0296, 0.4284, 0.0461], ["P", "18f", 0.0047, 0.5701, 0.7062], ["P", "18f", 0.067, 0.8945, 0.6815]], "relaxed_in": "r²SCAN", "starting_structure": "a calculated one from the Open Quantum Materials Database"}, "values": {"electron_frohlich_coupling": null, "electron_polaron_binding_meV": null, "electron_polaron_mass_m_e": null, "hole_frohlich_coupling": null, "hole_polaron_binding_meV": null, "hole_polaron_mass_m_e": null, "mean_longitudinal_polar_phonon_meV": null}, "ground_state": {"method": "r²SCAN", "program": "dft", "energy_above_hull_meV_per_atom": 0, "magnetic_order": "none"}, "notes_on_the_results": {"notes": ["A polar vibration is so soft that the coupling depends on small errors in the forces. The lowest polar one lies at 47 cm⁻¹, and its kinetic energy is 85% Ba and 10% Ge. Adding (2.5 meV)² to the square of each vibration's energy changes the coupling by more than our limit of 8%.", "ε∞ is 11.35 and ε₀ is 15.9, and 1/ε∞ − 1/ε₀, as a mean over directions, is 0.0253. The longitudinal polar modes that screen most lie between 6 and 44 meV. One mean stands for them only roughly. Of all this, only ε∞ counts as a value.", "Electrons, at a point near k = (0.83, −0.4, 0.34): the conductivity mass is 0.63, and α uses ⟨√m⟩² = 0.69. Summed over the polar modes, α is 0.65, and with a mean phonon of 16 meV the length √(ħ/2mω) is 18.6 Å. The polaron is bound by 10.5 meV, and its mass is 0.72. With the band's anisotropy, the coupling is taken to add to the polaron's mass as α = 0.72 would in a round band. By direction and band, the masses run from about 0.43 to 1.8 or more, so one mass stands for them only roughly. At 0.25 Å⁻¹ from this edge the band is still within 0.03 eV of it, where even the heaviest fitted mass would put it 0.13 eV away. So the band is flatter along that way than the model takes it to be, or has another valley there, and these carriers' values are rough. None of these numbers for the electrons counts as a value, since they rest on that soft vibration.", "Holes, at the zone-boundary point k = (0.5, 0, 0.5): the conductivity mass is 0.47, and α uses ⟨√m⟩² = 0.49. Summed over the polar modes, α is 0.55, and with a mean phonon of 16 meV the length √(ħ/2mω) is 21.9 Å. The polaron is bound by 8.9 meV, and its mass is 0.52. None of these numbers for the holes counts as a value, since they rest on that soft vibration.", "With so narrow a calculated gap, ε∞ and a light band's mass can be far off, and the polarons' values with them."]}, "run_times": {"this_property": ["r²SCAN DFPT Γ-point phonons, permittivity and Born charges with their ground state (20 atoms, 4×4×4 k-mesh, further k-points of its own for the field's response): 89 s on 16 vCPUs (AMD EPYC).", "r²SCAN single point with band energies, 2 runs (20 atoms, 3×3×3 k-mesh): 19 s (bands at 189 k-points) and 34 s (bands at 393 k-points) on 16 vCPUs (AMD EPYC).", "r²SCAN single point with band energies (20 atoms, 3×3×3 k-mesh, bands at 1 k-point): 9 s on 4 vCPUs (AMD EPYC).", "Together these used 38 vCPU-minutes."]}}